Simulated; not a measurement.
{"material": "SnSSe (S–Sn–Se from the bottom) on GaSe, parallel", "series": ["One layer on GaSe, parallel, on a common lattice: the upper layer changes", "SnSSe (S–Sn–Se from the bottom) on one layer, parallel, on a common lattice: the lower layer changes"], "method": "Plane-wave PAW DFT in VASP, with static nuclei and a dipole correction, for a free-standing stack. It's relaxed in r²SCAN+rVV10 at 480 eV and 12×12 k-points, and again in each of rev-vdW-DF2, optB86b-vdW and LDA, on that method's own lattice. The layers are strained to one lattice, at which their tensions cancel, so there is no moiré. HSE06-D3(BJ) gives single points on the r²SCAN+rVV10 structures, at 350 eV and 9×9 k-points. Levels are generalised Kohn–Sham ones, on the mesh and the lines of symmetry, or for HSE06 on its mesh and at the main method's edges and valleys. Spin–orbit coupling is left out unless it's named, and starts with spin were tried in r²SCAN+rVV10. Each layer's type of structure is assumed, and it may never have been made in that form. The whole upper layer is shifted along the cell's long diagonal, and at each shift only its mean place in the plane is held. Each stacking keeps its symmetry, which in the hollows is threefold. Barriers and stresses are read from a Fourier series through those energies and slopes. Real bilayers switch by moving their walls, so the barrier gives no coercive field. The FFT grids are set by hand, so that compared runs share them, and VASP warns wherever one is under its accurate size.", "definitions": "In the eclipsed stacking the facing anions lie over each other, and the hollow ones are a third and two thirds of the cell's long diagonal from it. A stacking's letters are its planes' sites from the bottom, with capitals for the anions and a space between layers. Two layers are parallel if the sites run the same way from the first plane of each to its second. The binding energy is against the layers alone on the same lattice, per area of one interface, and a spacing is between the facing planes of atoms. The potential's step is the electrostatic potential in the vacuum above less that below, and so is positive where the dipole points up. An electron's vacuum level is that much higher below than above. The polarisation is the dipole per area, which is ε₀ times the step. The moved electrons are those that cross the middle of a gap as the layers are put together.", "known_errors": ["Against measurements, r²SCAN+rVV10's mean absolute error, as a share of their mean, is 16% for the steps of BN's and four dichalcogenides' parallel stacks of 2 to 6 layers (chiefly Wang et al., arXiv:2108.07659, and Cao et al., arXiv:2407.20303; 14 values, mostly too low; 18% in changes between like cases, with 13 of 16 the right way; mark met); 2.8% for a BN bilayer's steps up to 1.7 GPa (arXiv:2609.30491; 5 values, mostly too high; 13% in changes between like cases, with 10 of 10 the right way; mark met); 6% for the splittings at K between the layers of WSe₂ (2 values; 36% in changes between like cases, with 1 of 1 the right way; mark met); 7% for bilayers' shear modes (10 values, mostly too low; 29% in changes between like cases, with 4 of 4 the right way; mark met); 6% for their breathing modes (7 values, mostly too low; 48% in changes between like cases, with 5 of 5 the right way; mark met); 51% for a shear wall's width in WS₂ (Weston et al., arXiv:1911.12664, who don't define it; 1 value, too high; mark missed); 0.3% for hexagonal layers' lattice constants, against their bulk crystals' (11 values, mostly too high; 2.2% in changes between like cases, with 53 of 53 the right way; mark met); 1.6% for the distances between layers' middles, against their bulk crystals' (13 values, mostly too high; 3.4% in changes between like cases, with 67 of 67 the right way; mark met). The marks are our own, and were set beforehand.", "Barriers and binding energies weren't checked against measurements. In an early sample of these bilayers, the bridge's energy differs from the RPA's by 6% (40 cases, and 30% at worst) in r²SCAN+rVV10, and by 77% (40 cases, mostly above, and 124% at worst) in HSE06-D3(BJ). Neither the RPA nor HSE06-D3(BJ) has its own spacings, on which that energy depends steeply.", "The LDA has no long-range dispersion. Its binding energies in an early sample of bilayers differ from r²SCAN+rVV10's by 34% (144 cases, mostly below, and 50% at worst).", "In an early sample, Quantum ESPRESSO differs from VASP by 7% (47 cases, mostly below, and at worst −9.9 against +1.9 mV) in the step, and 11% (56 cases, mostly below, and 18% at worst) in the bridge's energy. Each such percentage is the sum of the differences' sizes over the sum of the values'. A later case can differ by more than the sample's worst.", "A Janus layer's own step differs between the codes through Quantum ESPRESSO's potentials, which were made for PBE. In one MoSSe layer its step is 11% under VASP's with PseudoDojo's and 5% over with SG15's, while harder potentials move VASP's by under 2%.", "Band edges and gaps weren't checked against measurements. These methods' gaps, HSE06's included, are usually under a free layer's quasiparticle gap."], "layers_from_the_bottom": [{"layer": "GaSe", "structure": "of GaSe's type", "r²SCAN+rVV10": {"own_lattice_constant_A": 3.751, "strain_percent": -0.19, "size_of_its_own_step_V": 0.0}}, {"layer": "SnSSe (S–Sn–Se from the bottom)", "structure": "octahedral (T)", "r²SCAN+rVV10": {"own_lattice_constant_A": 3.736, "strain_percent": 0.21, "size_of_its_own_step_V": 0.302}}], "symmetry": "The two hollow stackings aren't related by symmetry, so they can differ in energy, and their dipoles needn't be opposite.", "lattice_constant_A": {"r²SCAN+rVV10": 3.744, "rev-vdW-DF2": 3.771, "optB86b-vdW": 3.762, "LDA": 3.702}, "binding_energy_in_the_lower_hollow_meV_per_A2": {"r²SCAN+rVV10": 15.38, "LDA": 10.52}, "stackings": {"first hollow": {"sites": "AbbA BcA", "spacing_A": {"r²SCAN+rVV10": 3.146, "rev-vdW-DF2": 3.025, "optB86b-vdW": 3.032, "LDA": 2.894}, "potential's_step_mV": {"r²SCAN+rVV10": 196.9, "rev-vdW-DF2": 136.7, "optB86b-vdW": 152.0, "LDA": 98.3, "HSE06-D3(BJ)": 245.2}, "upward_force_left_on_the_upper_layer_eV_per_A_per_cell": {"HSE06-D3(BJ)": -0.086}, "electrons_moved_up_1e12_per_cm2": {"r²SCAN+rVV10": [3.6]}, "shear_mode_of_rigid_layers_per_cm": {"r²SCAN+rVV10": 15.5, "rev-vdW-DF2": 16.4, "optB86b-vdW": 16.4, "LDA": 17.9}, "breathing_mode_of_rigid_layers_per_cm": {"r²SCAN+rVV10": 27.0, "rev-vdW-DF2": 27.8, "optB86b-vdW": 27.8, "LDA": 29.2}, "gap_eV": {"r²SCAN+rVV10": 0.698, "rev-vdW-DF2": 0.428, "rev-vdW-DF2 with spin–orbit coupling": 0.405, "optB86b-vdW": 0.452, "LDA": 0.454, "HSE06": 1.113}, "valence_and_conduction_edges_against_the_vacuum_above_eV": {"r²SCAN+rVV10": [-5.781, -5.083], "rev-vdW-DF2": [-5.759, -5.331], "rev-vdW-DF2 with spin–orbit coupling": [-5.726, -5.32], "optB86b-vdW": [-5.716, -5.265], "LDA": [-5.746, -5.293], "HSE06": [-5.996, -4.883]}, "their_places": {"r²SCAN+rVV10": ["0.21 of the way from Γ to K, with 91% and 9% on the layers from the bottom", "M, with 3% and 97% on the layers from the bottom"], "rev-vdW-DF2 with spin–orbit coupling": ["0.21 of the way from Γ to K, with 86% and 14% on the layers from the bottom", "M, with 4% and 96% on the layers from the bottom"], "HSE06": ["0.21 of the way from Γ to K, with 92% and 8% on the layers from the bottom", "M, with 2% and 98% on the layers from the bottom"]}}, "second hollow": {"sites": "AbbA CaB", "energy_over_the_first_hollow_meV_per_cell": {"r²SCAN+rVV10": 6.95, "optB86b-vdW": 9.16, "LDA": 13.15, "HSE06-D3(BJ)": 8.37}, "spacing_A": {"r²SCAN+rVV10": 3.176, "rev-vdW-DF2": 3.056, "optB86b-vdW": 3.067, "LDA": 2.937}, "potential's_step_mV": {"r²SCAN+rVV10": 264.6, "rev-vdW-DF2": 240.1, "optB86b-vdW": 253.1, "LDA": 224.1, "HSE06-D3(BJ)": 297.4}, "upward_force_left_on_the_upper_layer_eV_per_A_per_cell": {"HSE06-D3(BJ)": -0.084}, "electrons_moved_up_1e12_per_cm2": {"r²SCAN+rVV10": [1.25]}, "shear_mode_of_rigid_layers_per_cm": {"r²SCAN+rVV10": 14.3, "rev-vdW-DF2": 15.0, "optB86b-vdW": 14.9, "LDA": 15.8}, "breathing_mode_of_rigid_layers_per_cm": {"r²SCAN+rVV10": 26.0, "rev-vdW-DF2": 26.7, "optB86b-vdW": 26.6, "LDA": 26.7}, "gap_eV": {"r²SCAN+rVV10": 0.605, "LDA": 0.297, "HSE06": 1.042}, "valence_and_conduction_edges_against_the_vacuum_above_eV": {"r²SCAN+rVV10": [-5.726, -5.121], "LDA": [-5.65, -5.353], "HSE06": [-5.956, -4.914]}, "their_places": {"r²SCAN+rVV10": ["0.21 of the way from Γ to K, with 92% and 8% on the layers from the bottom", "M, with 1% and 99% on the layers from the bottom"], "rev-vdW-DF2 with spin–orbit coupling": ["0.25 of the way from Γ to K, with 89% and 11% on the layers from the bottom", "M, with 2% and 98% on the layers from the bottom"], "HSE06": ["0.21 of the way from Γ to K, with 92% and 8% on the layers from the bottom", "M, with 1% and 99% on the layers from the bottom"]}}, "bridge": {"sites": "midway between the hollows", "energy_over_the_first_hollow_meV_per_cell": {"r²SCAN+rVV10": 19.03, "LDA": 24.26, "HSE06-D3(BJ)": 28.03}, "spacing_A": {"r²SCAN+rVV10": 3.285, "LDA": 3.062}, "potential's_step_mV": {"r²SCAN+rVV10": 240.7, "LDA": 173.1, "HSE06-D3(BJ)": 280.4}, "upward_force_left_on_the_upper_layer_eV_per_A_per_cell": {"HSE06-D3(BJ)": -0.082}}, "eclipsed": {"sites": "AbbA AbC", "energy_over_the_first_hollow_meV_per_cell": {"r²SCAN+rVV10": 75.97, "optB86b-vdW": 83.7, "LDA": 75.28, "HSE06-D3(BJ)": 117.54}, "spacing_A": {"r²SCAN+rVV10": 3.858, "rev-vdW-DF2": 3.743, "optB86b-vdW": 3.738, "LDA": 3.706}, "potential's_step_mV": {"r²SCAN+rVV10": 280.1, "rev-vdW-DF2": 254.4, "optB86b-vdW": 266.6, "LDA": 238.7, "HSE06-D3(BJ)": 312.4}, "upward_force_left_on_the_upper_layer_eV_per_A_per_cell": {"HSE06-D3(BJ)": -0.069}}}, "sliding_between_the_hollows": {"change_in_the_step_from_the_first_to_the_second_mV": {"r²SCAN+rVV10": 67.7, "rev-vdW-DF2": 103.4, "optB86b-vdW": 101.1, "LDA": 125.8, "HSE06-D3(BJ)": 52.2}, "half_the_change_in_polarisation_pC_per_m": {"r²SCAN+rVV10": 0.3, "rev-vdW-DF2": 0.458, "optB86b-vdW": 0.448, "LDA": 0.557, "HSE06-D3(BJ)": 0.231}, "methods_agree_on_that_change's_sign": "yes", "methods_agree_on_the_lower_hollow": "yes", "barrier_from_the_lower_hollow_meV_per_cell": {"r²SCAN+rVV10": 19.24, "LDA": 25.12}, "barrier_from_the_lower_hollow_meV_per_A2": {"r²SCAN+rVV10": 1.585, "LDA": 2.117}, "barrier_from_the_higher_hollow_meV_per_cell": {"r²SCAN+rVV10": 12.29, "LDA": 11.97}, "largest_shear_stress_out_of_the_lower_hollow_MPa": {"r²SCAN+rVV10": 347.0, "optB86b-vdW": 376.0, "LDA": 437.0}}, "r²SCAN+rVV10_along_the_long_diagonal": {"shift_from_the_eclipsed_stacking_A": [0.0, 1.081, 2.162, 2.702, 3.242, 3.783, 4.323, 5.404], "energy_meV_per_cell": [75.97, 49.03, 0.0, 9.89, 19.03, 14.82, 6.95, 50.6], "spacing_A": [3.858, 3.56, 3.146, 3.217, 3.285, 3.244, 3.176, 3.575], "potential's_step_mV": [280.1, 256.8, 196.9, 213.6, 240.7, 259.2, 264.6, 270.1]}, "r²SCAN+rVV10_structure_in_the_first_hollow": {"cell_A": [[3.2423, -1.872, 0.0], [3.2423, 1.872, 0.0], [0.0, 0.0, 26.0]], "fractional_positions": {"Se": "0.0000 0.0000 0.2900; 0.0000 0.0000 0.4732; 0.0000 0.0000 0.7112", "Ga": "0.3333 0.3333 0.3348; 0.3333 0.3333 0.4284", "S": "0.3333 0.3333 0.5942", "Sn": "0.6667 0.6667 0.6498"}}, "run_times": ["r²SCAN+rVV10 relaxation in VASP, 10 runs (3 to 4 atoms): 117 to 407 s each on 8 vCPUs (AMD EPYC, Intel Xeon).", "r²SCAN+rVV10 relaxation in VASP, 10 runs (4 to 7 atoms): 359 to 3,585 s each on 16 vCPUs (AMD EPYC).", "r²SCAN+rVV10 single point and bands in VASP, 2 runs (7 atoms): 238 to 495 s each on 32 vCPUs (AMD EPYC, Intel Xeon).", "r²SCAN+rVV10 single points in VASP, 2 runs (7 atoms): 861 to 973 s each on 16 vCPUs (AMD EPYC).", "rev-vdW-DF2 relaxation in VASP, 13 runs (3 to 7 atoms): 62 to 486 s each on 8 vCPUs (AMD EPYC, Intel Xeon).", "rev-vdW-DF2 relaxation in VASP, 5 runs (7 atoms): 280 to 447 s each on 16 vCPUs (AMD EPYC, Intel Xeon).", "rev-vdW-DF2 single point and bands in VASP, 2 runs (7 atoms): 171 to 276 s each on 16 vCPUs (AMD EPYC).", "rev-vdW-DF2 single point and bands with spin–orbit coupling in VASP, 2 runs (7 atoms): 506 to 1,033 s each on 32 vCPUs (AMD EPYC, Intel Xeon).", "rev-vdW-DF2 single points in VASP, 2 runs (7 atoms): 470 to 653 s each on 8 vCPUs (AMD EPYC, Intel Xeon).", "optB86b-vdW relaxation in VASP, 13 runs (3 to 7 atoms): 57 to 401 s each on 8 vCPUs (AMD EPYC, Intel Xeon).", "optB86b-vdW relaxation in VASP, 5 runs (7 atoms): 334 to 622 s each on 16 vCPUs (AMD EPYC, Intel Xeon).", "optB86b-vdW single point and bands in VASP, 2 runs (7 atoms): 221 to 237 s each on 16 vCPUs (AMD EPYC, Intel Xeon).", "optB86b-vdW single points in VASP, 2 runs (7 atoms): 619 to 908 s each on 8 vCPUs (AMD EPYC).", "LDA relaxation in VASP, 13 runs (3 to 7 atoms): 21 to 298 s each on 8 vCPUs (AMD EPYC, Intel Xeon).", "LDA relaxation in VASP, 5 runs (7 atoms): 283 to 629 s each on 16 vCPUs (AMD EPYC, Intel Xeon).", "LDA single point and bands in VASP, 2 runs (7 atoms): 181 to 210 s each on 16 vCPUs (AMD EPYC, Intel Xeon).", "LDA single points in VASP, 2 runs (7 atoms): 459 to 624 s each on 8 vCPUs (AMD EPYC).", "HSE06-D3(BJ) single point in VASP, 4 runs (7 atoms): 1,553 to 3,066 s each on 32 vCPUs (AMD EPYC).", "r²SCAN+rVV10 single points with spin in VASP, 2 runs (7 atoms): 725 to 769 s each on 16 vCPUs (AMD EPYC).", "r²SCAN+rVV10 single points of the layers, together and alone, in VASP, 2 runs (7 atoms): 374 to 389 s each on 16 vCPUs (AMD EPYC).", "r²SCAN+rVV10 relaxation in VASP (7 atoms): 874 s on 32 vCPUs (AMD EPYC)."]}